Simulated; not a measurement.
{"formula": "NbOsB", "space_group": "Pbam", "property": "Bader charges", "method": {"name": "r²SCAN, with Bader's analysis of the density", "program": "our DFT code", "known_error": "In our tests on over 100 crystals, our DFT code's and VASP's mean charges of an element differed by 0.01 e in the median, and by about 0.3 e at most, in perchlorates, where our DFT code's match a calculation with all the electrons."}, "notes": ["Sites are numbered by element in the order of the structure's list, and are given only where an element's atoms differ by 0.05 e or more.", "A Bader charge is not an oxidation state: in a salt it's usually smaller, and in an alloy it also counts how the atoms share the space.", "Our own script averages the atoms' charges, and gives any maximum of the density on a bond between two like atoms of a non-metal or metalloid to those atoms.", "Electrons between the atoms, as in an electride, count as an atom's unless the density has a maximum there.", "The values leave out spin–orbit coupling."], "values": {"mean_charges_e": {"Nb": 1.45, "Os": -0.73, "B": -0.71}, "charges_of_unlike_sites_e": {"Nb1": 1.39, "Nb2": 1.49, "Nb3": 1.46, "B1": -0.22, "B2": -0.95, "B3": -0.98}, "mean_basin_volumes_Å3": {"Nb": 11.5, "Os": 17.0, "B": 8.3}}, "structure": {"cell": {"a": 9.066, "b": 15.762, "c": 3.095}, "sites": [["Nb", "4g", 0.0151, 0.094, 0], ["Nb", "4g", 0.1876, 0.7028, 0], ["Nb", "4g", 0.1998, 0.4956, 0], ["Os", "4h", 0.0161, 0.5945, 0.5], ["Os", "4h", 0.0611, 0.2347, 0.5], ["Os", "4h", 0.22, 0.8556, 0.5], ["B", "4g", 0.1092, 0.3323, 0], ["B", "4h", 0.105, 0.9977, 0.5], ["B", "4h", 0.215, 0.0978, 0.5]], "relaxed_in": "r²SCAN", "starting_structure": "a calculated one from the Materials Project"}, "ground_state": {"method": "r²SCAN", "program": "our DFT code", "energy_above_hull_meV_per_atom": 0, "magnetic_order": "none"}, "run_times": {"this_property": ["Our DFT code, r²SCAN single point with Bader charges (36 atoms, 192 k-points): 53 s on 16 vCPUs (AMD EPYC)."]}}